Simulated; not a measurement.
{"formula": "CrAu8In2", "space_group": "Immm", "property": "magnetic ground state among collinear orders", "method": {"name": "r²SCAN", "program": "dft", "known_error": "On metals of V to Ni other than oxides and halides in our tests, it told rightly whether a magnet has a net moment or is an antiferromagnet in 82 of 96, made strong magnets' net moments 14% too large on average, and gave moments to 13 of 22 that have no magnetic order. Its competing phases and elements may have used any of our builds. Put on one zero, their energies agreed within 0.13 meV per atom in nine of ten, but about one magnetic run in fifty ended in another state."}, "notes": ["The moments are spins alone, and a site's is that within a sphere whose radius is about 0.4 of its atom's shortest bond.", "The values with spin–orbit coupling rest on a further run, with no atom moved and the spins started along c. All the others leave it out.", "r²SCAN puts the magnetic metals Cr, Fe and Co too low in energy beside many of their compounds, so one that has been made can seem unstable, most of all where that element is among its competing phases.", "Plain r²SCAN's moments in the antiferromagnetic metals that we tested were about right where the measured ones are large, but 1 to 2 μB too high where those are about 2 μB or less. Plain r²SCAN also gives moments, small or large, to many metals that have no magnetic order."], "caution": "Some of these results are doubtful; see the notes after them.", "structure": {"cell": {"a": 4.464, "b": 7.176, "c": 12.756}, "sites": [["Cr", "2a", 0, 0, 0], ["Au", "4h", 0, 0.2177, 0.5], ["Au", "4j", 0.5, 0, 0.1577], ["Au", "8l", 0, 0.2898, 0.1374], ["In", "4i", 0, 0, 0.3009]], "relaxed_in": "r²SCAN", "starting_structure": "a calculated one from the Alexandria database"}, "values": {"magnetic_order": "antiferromagnetic", "kind_of_order_is_decided_in_this_method": false, "net_moment_μB_per_formula_unit": 0.0, "site_moments_μB": {"Cr": [3.7, -3.7]}, "with_spin_orbit": {"sizes_of_spin_moments_μB": {"Cr": 3.67}}, "without_it_on_the_same_k_points": {"sizes_of_spin_moments_μB": {"Cr": 3.69}}, "list_of_orders": [{"order": "the ground state's order (spins opposed in none of the Cr–Cr pairs at 4.46 Å, all at 7.18 Å and half at 7.65 Å)", "energy_meV_per_magnetic_atom": -35}, {"order": "spins opposed in all of the Cr–Cr pairs at 4.46 Å, all at 7.18 Å and half at 7.65 Å", "energy_meV_per_magnetic_atom": -21}, {"order": "spins opposed in none of the Cr–Cr pairs at 4.46 Å, none at 7.18 Å and all at 7.65 Å", "energy_meV_per_magnetic_atom": -9.5}, {"order": "parallel spins", "energy_meV_per_magnetic_atom": 0}]}, "ground_state": {"method": "r²SCAN", "program": "dft", "energy_above_hull_meV_per_atom": 43}, "notes_on_the_results": {"notes": ["A second start reached a lower form with another magnetic state, so the kind of order isn't decided.", "By their coarse meshes of k-points, the list's energies can be several meV off.", "Started from a learned potential's guess instead, DFT relaxes the crystal into another form, with space group Immm and 19.05 Å³ per atom, which is 6 meV per atom lower, and which the energy above the hull doesn't count. That form is ferromagnetic, with moments of up to 3.75 μB within atomic spheres.", "Spins are parallel out to 4.46 Å, and opposed in all of the Cr–Cr pairs at 7.18 Å and in half at 7.65 Å. The spins form alternating (011) layers, 6.3 Å apart.", "This is the lowest state found from 14 collinear starts. The list's distances and energies, per Cr, are from rougher runs with fewer k-points, on one structure close to the final one. With the two compared states relaxed and with the full k-points, this state lies 13.6 meV per Cr below parallel spins. The list leaves out further states, from +9.4 up.", "In its magnetic order, a distortion shifts atoms by up to 0.01 Å, which is averaged out in the structure that is given."]}}